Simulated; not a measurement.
{"formula": "Fe3Al", "space_group": "Fm-3m", "property": "relaxed structure and ground state", "method": {"name": "B3LYP", "program": "dft", "in_general": "The crystal is relaxed with density functional theory in a plane-wave PAW code, using B3LYP, a hybrid functional that was fitted to molecules, with a fifth of exact exchange, with spin. DFT starts from a learned potential's guess (PET-MAD or PET-OMat) where that lies near the starting structure, and from the starting structure too where the guess goes far. A few collinear magnetic orders are tried wherever a moment survives, and the relaxation keeps the starting symmetry unless such an order lowers it. All this is at 0 K, for perfectly ordered crystals, without zero-point energy, spin–orbit coupling, a Hubbard U or long-range dispersion forces. Here r²SCAN relaxes each crystal first and searches its magnetic orders. B3LYP then relaxes it again on a coarser k-mesh, and its energy is corrected to the usual mesh by the change that r²SCAN shows between the two. In HSE06, where we tested it, that leaves an error of about 2 meV per atom in an insulator, and up to 20 in a metal. Where both functionals give a crystal no moments and a gap of over 0.15 eV, and r²SCAN shows that the coarser mesh displaces its structure, that is corrected in the same way.", "caveats": ["In a magnetic alloy or element, B3LYP has several states of the d orbitals, and one of lower symmetry may lie below this one. In our tests in HSE06 one did in four of eight such metals, by 0.04 to 0.21 eV per atom. Opposed spins can themselves lower the symmetry and reach such a state, so the difference between the two orders may be off by as much."]}, "notes": ["In a magnetic alloy or element, B3LYP has several states of the d orbitals, and one of lower symmetry may lie below this one. In our tests in HSE06 one did in four of eight such metals, by 0.04 to 0.21 eV per atom. Opposed spins can themselves lower the symmetry and reach such a state, so the difference between the two orders may be off by as much.", "B3LYP began from r²SCAN's result, and ran on a coarser k-mesh. Its energy is corrected to the usual mesh by the change that r²SCAN shows between the two, which in a metal leaves it uncertain by 5 to 20 meV per atom."], "structure": {"cell": {"a": 5.901}, "sites": [["Fe", "4a", 0, 0, 0], ["Fe", "8c", 0.25, 0.25, 0.25], ["Al", "4b", 0.5, 0.5, 0.5]], "relaxed_in": "B3LYP", "starting_structure": "a calculated one from the Materials Project", "before_relaxation": {"space_group": "Fm-3m", "cell": {"a": 5.774}, "sites": [["Fe", "4a", 0, 0, 0], ["Fe", "8c", 0.25, 0.25, 0.25], ["Al", "4b", 0.5, 0.5, 0.5]]}}, "values": {"volume_Å3_per_atom": 12.84, "density_g_per_cm3": 6.29, "formation_energy_eV_per_atom": -0.124, "band_gap_eV": 0.0, "magnetic_order": "ferromagnetic", "net_spin_moment_μB_per_formula_unit": 8.13, "largest_atomic_spin_moment_μB": 2.95}, "notes_on_the_results": {"notes": ["Relaxed Fe₃Al: space group Fm-3m, 4 atoms in the primitive cell, 12.84 Å³ per atom, 6.29 g/cm³", "Neighbours: Fe1 has 8 Fe at 2.56 Å and 6 Al at 2.95 Å. Fe2 has 10 Fe (4 at 2.56 and 6 at 2.95 Å) and 4 Al at 2.56 Å. Al has 14 Fe (8 at 2.56 and 6 at 2.95 Å).", "Formation energy: −0.124 eV per atom, from ferromagnetic bcc Fe (space group Im-3m) and fcc Al (space group Fm-3m).", "Magnetism: ferromagnetic, with a net moment of 8.13 μB per formula unit (μ₀M = 1.844 T). The moments within atomic spheres, whose radii are about 0.4 of each atom's shortest bond and so grow with it, are Fe1 2.81, Fe2 2.95, Al −0.14 μB. r²SCAN searched the magnetic orders from nine collinear starts, and its best with opposed spins was then relaxed in B3LYP too. In B3LYP that lies 38 meV per Fe above parallel spins, give or take 27 on these k-meshes. In r²SCAN itself, the best order with opposed spins lies 121 meV per Fe above parallel spins.", "r²SCAN had relaxed the crystal to 12.10 Å³ per atom.", "Band gap (B3LYP): none, so it is a metal."]}, "run_times": {"this_calculation": ["r²SCAN single point, 15 runs: from 3 s (4 atoms, 6×6×6 k-mesh, spin-polarised) to 20 s (8 atoms, 864 k-points, spin-polarised) on 4 vCPUs, summing to 1.7 min.", "r²SCAN single point, 2 runs (16 atoms, spin-polarised): 6 s (216 k-points, light settings) and 26 s (480 k-points) on 16 vCPUs.", "r²SCAN relaxation, 3 runs (spin-polarised): from 6 s (4 atoms, 9×9×9 k-mesh, 6 steps) to 48 s (8 atoms, 500 k-points, 7 steps) on 4 vCPUs, summing to 67 s.", "r²SCAN relaxation, 3 runs (spin-polarised): from 10 s (8 atoms, 392 k-points, 7 steps) to 67 s (16 atoms, 210 k-points, 11 steps) on 16 vCPUs, summing to 1.7 min.", "B3LYP single point, 4 runs (spin-polarised): from 67 s (4 atoms, 8×8×8 k-mesh) to 20 min (8 atoms, 256 k-points) on 16 vCPUs, summing to 36 min.", "B3LYP relaxation, 3 runs (spin-polarised): from 2.7 min (8 atoms, 108 k-points, 3 steps) to 24 min (8 atoms, 256 k-points, 6 steps) on 16 vCPUs, summing to 33 min.", "Together these used 19 vCPU-hours."]}}